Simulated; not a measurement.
{"formula": "CsTlGeF6", "space_group": "P312", "property": "spin–orbit splittings at the band edges", "method": {"name": "r²SCAN with spin–orbit coupling", "program": "dft", "known_error": "In our tests on 11 semiconductors with no atom heavier than tellurium, r²SCAN's split-off energies were typically 5% under the measured ones (in Carrier and Wei, arXiv:cond-mat/0403409), while its gaps are usually too narrow, and its spin splittings have had only one test against measurement (Sakano et al., arXiv:1205.3005)."}, "notes": ["The bands, and so the gap, were made self-consistent with spin–orbit coupling, with no atom moved.", "The remaining notes are on the crystal's structure and ground state.", "Without spin–orbit coupling, the gap in r²SCAN of a halide of Tl or Pb is typically about 10% too narrow.", "With spin–orbit coupling a gap in r²SCAN is usually too narrow, so it needn't be nearer the real one than the gap without."], "values": {"r²SCAN_gap_without_the_coupling_eV": 5.1, "r²SCAN_gap_with_the_coupling_eV": 4.9, "valence_top_at": "H", "conduction_bottom_at": "A", "valence_spin_splitting_meV": 7, "conduction_spin_splitting_meV": 0, "conduction_spin_splitting_coefficient_α_eV_Å": "under 0.05"}, "structure": {"cell": {"a": 6.399, "c": 5.514}, "sites": [["Cs", "1a", 0, 0, 0], ["Tl", "1d", "1/3", "2/3", 0.5], ["Ge", "1f", "2/3", "1/3", 0.5], ["F", "6l", 0.4346, 0.1021, 0.6881]], "relaxed_in": "r²SCAN", "starting_structure": "a calculated one from the Alexandria database"}, "ground_state": {"method": "r²SCAN", "program": "dft", "energy_above_hull_meV_per_atom": 58, "magnetic_order": "none"}, "notes_on_the_results": {"notes": ["Without the coupling, neither edge is a threefold level that lies clear of the other bands, so no split-off energy is given.", "Spins at the valence edge: the band's two branches lie 6.7 meV apart. The edge is a valley away from the k-points at which time reversal makes them meet, so it has no linear coefficient.", "Spins at the conduction edge: the band's two branches lie within 1 meV of each other. Near A they have no splitting that is linear in k, or one with a coefficient under 0.05 eV Å. The fit gives about 0.017, which is too small to be resolved here."]}, "run_times": {"this_property": ["r²SCAN+SOC single point with band energies (9 atoms, 4×4×4 k-mesh, with a search for the band edges over many further k-points): 16 s on 16 vCPUs (Intel Xeon)."]}}